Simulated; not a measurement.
{"formula": "Li4Sr2PbSn", "space_group": "Pmm2", "property": "optical response and colour of a metal", "method": {"name": "r²SCAN", "program": "dft", "known_error": "In our tests on 21 metals, its reflectance near 633 nm missed the measured one by 4 percentage points in the median, but by 19 to 28 in copper, TiN and AuAl₂, and in an earlier test by 38 in VN."}, "notes": ["The spectrum is that of independent particles, without local fields or spin–orbit coupling. The free electrons' damping isn't calculated, but taken as 0.1 eV. The transitions between bands are smeared by 0.1 eV, and their lifetimes, which would smooth peaks and dips, are left out.", "A reflectance is a flat surface's at normal incidence, and the colour is that of its mirror reflection in daylight. They and ε are means over polarisations. The film is free-standing and has that mean ε, and the sunlight is AM1.5G. The sphere is far smaller than the wavelength, and a value for a range is a mean over photon energy. The dip is the lowest clear local minimum from 390 to 750 nm, and its place is only rough."], "caution": "Some of these results are doubtful; see the notes after them.", "values": {"unscreened_plasma_energy_of_free_electrons_eV": null, "polarisation_of_plasmon_and_onset": "none, as they are those of the mean ε", "lowest_plasmon_eV": null, "interband_onset_eV": null, "reflectance_percent": {"450 nm": 54, "550 nm": 54, "633 nm": 56, "650 nm": 55}, "permittivity_at_633_nm": {"ε1": 9.7, "ε2": 31}, "dip_in_reflectance": {"wavelength_nm": 410, "reflectance_percent": 46}, "interband_ε2": {"0.5 eV": 0.44, "0.75 eV": 1.7, "1 eV": 2.4, "1.25 eV": 2.4, "1.5 eV": 7.2, "2 eV": 30, "3 eV": 10, "5 eV": 3.5}, "colour_CIELAB": {"L*": 79, "a*": 1, "b*": 2, "C*": 2}, "sunlight_absorbed_by_an_opaque_piece_percent": 53, "daylight_through_a_10_nm_film_percent": 21, "width_of_hyperbolic_range_eV": 0.0, "absorption_of_a_small_sphere_in_water_um2_per_um3": {"400 to 700 nm": 15, "700 to 1350 nm": 1.2}, "mean_interband_ε2_from_800_to_2500_nm": 2.7}, "structure": {"cell": {"a": 4.921, "b": 6.739, "c": 6.382}, "sites": [["Li", "2g", 0, 0.209, 0], ["Li", "2h", 0.5, 0.2881, 0.2128], ["Sr", "1a", 0, 0, 0.5054], ["Sr", "1d", 0.5, 0.5, 0.7124], ["Pb", "1b", 0, 0.5, 0.3285], ["Sn", "1c", 0.5, 0, 0.8877]], "relaxed_in": "r²SCAN", "starting_structure": "a calculated one from the Open Quantum Materials Database"}, "ground_state": {"method": "r²SCAN", "program": "dft", "energy_above_hull_meV_per_atom": 0, "magnetic_order": "none"}, "notes_on_the_results": {"notes": ["In this method it is a semimetal, whose few free carriers depend on how the Fermi level is smeared. Their plasma energy comes out about 1.0 eV (1.2 along a, 0.8 along b and 0.9 along c), which is too rough to count as a value, and the plasmon gets none either.", "Up to 8 eV, the mean ε₂ of the transitions between bands has a local peak of 32 at 1.9 eV. It is already over 1 at 0.3 eV, the lowest energy that is looked at, so no onset is given. But it falls under 1 higher up. Counting only energies below 5 eV, it stays there longest from 0.31 eV, and that stretch ends at 0.63 eV.", "At 633 nm, by axis, ε is 14 + 20i along a, 9.5 + 27i along b and 5.4 + 47i along c. Depending on the polarisation, it reflects 48% along a, 55% along b and 65% along c, a contrast of 17 points.", "The absorption of a small sphere of it in water has no strong, clear peak between 0.5 and 5 eV, but rises to 125 μm² per μm³ by 5 eV. The sphere's plasmon needs ε₁ near −3.5 and a small ε₂.", "From 2.00 eV to 2.67 eV, ε₁ is negative for one polarisation and positive for another, and that is the widest of several such stretches. But to count as hyperbolic it has to be larger in size than ε₂ in both, and no such range is 0.05 eV wide. Within that stretch it comes nearest at 2.40 eV, where ε is 6.9 + 18i along a, 2.5 + 16i along b and −7.6 + 18i along c."]}, "run_times": {"this_property": ["r²SCAN single point with independent-particle optics (8 atoms, 280 k-points, 140-point k-mesh for the optics, 100 bands, k·p interpolation between the k-points): 2.1 min on 4 vCPUs (Intel Xeon)."]}}